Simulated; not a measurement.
{"formula": "AlPO4", "space_group": "P3_121", "property": "Seebeck coefficient against doping and temperature", "of": {"carriers": "electrons"}, "method": {"name": "Boltzmann equation at a constant relaxation time, on r²SCAN's bands with spin–orbit coupling", "program": "The DFT code and BoltzTraP2 26.3.1", "known_error": "In our only tests with gaps over 1 eV in r²SCAN, on three oxides and TiCoSb, whose gaps reach 2.2 eV, it fell short of all 14 measured coefficients, typically by a third. Our checks add no k-points between the lines that a note describes, so a value can occasionally be off by several times what they show, above all where many bands cross near an edge, as in a supercell."}, "notes": ["Each mass is that of one parabolic band with as many electrons and the same conductivity or Seebeck coefficient.", "The values without an axis are for grains of all orientations side by side.", "While one sign of carrier conducts, the coefficient depends on how the relaxation time changes with energy, and not on its length. The second set of values has scattering in proportion to the density of states, which in doped crystals missed measurements by more, nearly always falling short, and sometimes had the wrong sign.", "The highest power factor is sought among the dopings of 10¹⁷ to 10²¹ per cm³ that give the coefficient the carriers' own sign, and leave the Fermi level within 0.5 eV of the gap.", "Doping only moves the Fermi level in the static crystal's bands, which is crude at 10²¹ per cm³. Phonon drag and polarons are left out, and whether the crystal can be so doped or so heated isn't calculated.", "The remaining notes are on the crystal's structure and ground state.", "The gap in r²SCAN is typically 20 to 30% too narrow, by our tests."], "caution": "Some of these results are doubtful; see the notes after them.", "structure": {"cell": {"a": 4.952, "c": 10.972}, "sites": [["Al", "3a", 0.4658, 0, "1/3"], ["P", "3b", 0.4659, 0, "5/6"], ["O", "6c", 0.1229, 0.7069, 0.2694], ["O", "6c", 0.1557, 0.7413, 0.7833]], "relaxed_in": "r²SCAN", "starting_structure": "a measured one from the Crystallography Open Database"}, "values": {"net_doping_per_cm3": [1e+18, 1e+19, 1e+20, 1e+21], "seebeck_coefficient_microvolt_per_K": {"300 K": [-407, -216, -70, null], "600 K": [-497, -301, -126, null], "900 K": [-550, -353, -168, null]}, "seebeck_coefficient_with_scattering_by_density_of_states_microvolt_per_K": {"300 K": [-362, -175, -47, null], "600 K": [-451, -257, -91, null], "900 K": [-502, -306, -127, null]}, "seebeck_coefficient_by_axis_microvolt_per_K": {"a": {"300 K": [-406, -216, -70, null], "600 K": [-497, -301, -126, null], "900 K": [-550, -353, -168, null]}, "c": {"300 K": [-407, -216, -70, null], "600 K": [-497, -301, -126, null], "900 K": [-549, -352, -167, null]}}, "conductivity_over_relaxation_time_1e18_per_ohm_m_s": {"300 K": [0.055, 0.54, 5.3, null], "600 K": [0.054, 0.54, 5.2, null], "900 K": [0.053, 0.53, 5.2, null]}, "conductivity_over_relaxation_time_by_axis_1e18_per_ohm_m_s": {"a": {"300 K": [0.054, 0.54, 5.3, null], "600 K": [0.053, 0.53, 5.2, null], "900 K": [0.052, 0.52, 5.1, null]}, "c": {"300 K": [0.055, 0.55, 5.4, null], "600 K": [0.054, 0.54, 5.3, null], "900 K": [0.053, 0.53, 5.2, null]}}, "fermi_level_above_the_conduction_band_bottom_eV": {"300 K": [-0.06, 0.01, 0.15, null], "600 K": [-0.17, -0.04, 0.13, null], "900 K": [-0.3, -0.12, 0.11, null]}, "conductivity_mass_in_electron_masses": {"300 K": [0.52, 0.52, 0.53, null], "600 K": [0.53, 0.53, 0.54, null], "900 K": [0.54, 0.54, 0.55, null]}, "seebeck_mass_in_electron_masses": {"300 K": [0.51, 0.51, 0.52, null], "600 K": [0.51, 0.51, 0.52, null], "900 K": [0.52, 0.52, 0.52, null]}, "highest_power_factor_over_relaxation_time_1e10_W_per_m_K2_s": {"300 K": 3.0, "600 K": 8.3, "900 K": 15}, "doping_at_that_power_factor_per_cm3": {"300 K": 3e+19, "600 K": 9e+19, "900 K": 2e+20}, "seebeck_coefficient_at_that_power_factor_microvolt_per_K": {"300 K": -132, "600 K": -133, "900 K": -136}, "gap_of_these_bands_eV": 6.53}, "ground_state": {"method": "r²SCAN", "program": "dft", "energy_above_hull_meV_per_atom": 0, "magnetic_order": "none"}, "notes_on_the_results": {"notes": ["The bands have a gap of 6.53 eV, against a gap of 6.53 eV without spin–orbit coupling.", "Within 0.3 eV of their bottom, the conduction bands have minima at Γ (one valley).", "The sums count the calculated bands' states within 1.2 eV of the band edges, with BoltzTraP2's limit on the Fermi function's argument (fd._FD_XMAX) set to 60. For the second set, our script finds the mean squared velocity at each energy in bins of 0.005 meV, on up to eight randomly shifted k-meshes.", "BoltzTraP2 interpolated the bands from 186 k-points that symmetry leaves distinct, and misses further points near the edges by about 1 meV. The crystal's lattice planes lie up to 11.0 Å apart, so each k-point near a band edge was put on a line of 12 across the zone, at right angles to those planes. As a check, the sums were repeated with lines of half as many, and with a Fourier series that is smoother from one line to the next, each time with other random shifts. That changes the given tables of Seebeck coefficients and conductivities by 5% or less, with a coefficient's size taken as at least 86 μV/K and at most 500.", "A null Seebeck coefficient at one doping is where the Fermi level would lie over 0.5 eV beyond the gap, which wasn't calculated."]}, "run_times": {"this_property": ["r²SCAN+SOC single point with band energies, 3 runs (18 atoms, 75 k-points): from 8 s (bands at 3 k-points) to 32 s (bands at 65 k-points) on 16 vCPUs (AMD EPYC), summing to 53 s.", "r²SCAN+SOC single point with band energies (18 atoms, 75 k-points, bands at 133 k-points): 3.4 min on 16 vCPUs (Intel Xeon).", "BoltzTraP2, band interpolation and Boltzmann transport, 3 runs (18 atoms, 22 bands): from 52 s (105 irreducible k-points) to 55 s (186 irreducible k-points) on 4 vCPUs (AMD EPYC), summing to 2.7 min.", "BoltzTraP2, band interpolation and search for valleys (18 atoms, 22 bands, 59 irreducible k-points): 2 s on 4 vCPUs (AMD EPYC).", "Together these used 79 vCPU-minutes."]}}